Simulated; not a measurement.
{"formula": "TaNbGa2", "space_group": "Pmc2_1", "property": "Bader charges", "method": {"name": "r²SCAN, with Bader's analysis of the density", "program": "our DFT code", "known_error": "In our tests on over 100 crystals, our DFT code's and VASP's mean charges of an element differed by 0.01 e in the median, and by about 0.3 e at most, in perchlorates, where our DFT code's match a calculation with all the electrons."}, "notes": ["Sites are numbered by element in the order of the structure's list, and are given only where an element's atoms differ by 0.05 e or more.", "A Bader charge is not an oxidation state: in a salt it's usually smaller, and in an alloy it also counts how the atoms share the space.", "Our own script averages the atoms' charges, and gives any maximum of the density on a bond between two like atoms of a non-metal or metalloid to those atoms.", "Electrons between the atoms, as in an electride, count as an atom's unless the density has a maximum there.", "The values leave out spin–orbit coupling."], "values": {"mean_charges_e": {"Ta": 0.88, "Nb": 0.89, "Ga": -0.88}, "charges_of_unlike_sites_e": {"Ga1": -0.86, "Ga2": -0.91}, "mean_basin_volumes_Å3": {"Ta": 16.7, "Nb": 15.8, "Ga": 16.5}}, "structure": {"cell": {"a": 3.73, "b": 5.237, "c": 6.71}, "sites": [["Ta", "2a", 0, 0.1292, 0], ["Nb", "2b", 0.5, 0.3699, 0.3334], ["Ga", "2a", 0, 0.3901, 0.6177], ["Ga", "2b", 0.5, 0.1106, 0.7154]], "relaxed_in": "r²SCAN", "starting_structure": "a calculated one from the Alexandria database"}, "ground_state": {"method": "r²SCAN", "program": "our DFT code", "energy_above_hull_meV_per_atom": 70, "magnetic_order": "none"}, "run_times": {"this_property": ["Our DFT code, r²SCAN single point with Bader charges (8 atoms, 660 k-points): 40 s on 4 vCPUs (AMD EPYC)."]}}